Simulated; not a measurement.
{"formula": "Ba24Sr5", "space_group": "Cm", "property": "Bader charges", "method": {"name": "r²SCAN, with Bader's analysis of the density", "program": "our DFT code", "known_error": "In our tests on over 100 crystals, our DFT code's and VASP's mean charges of an element differed by 0.01 e in the median, and by about 0.3 e at most, in perchlorates, where our DFT code's match a calculation with all the electrons."}, "notes": ["Sites are numbered by element in the order of the structure's list, and are given only where an element's atoms differ by 0.05 e or more.", "A Bader charge is not an oxidation state: in a salt it's usually smaller, and in an alloy it also counts how the atoms share the space.", "Our own script averages the atoms' charges, and gives any maximum of the density on a bond between two like atoms of a non-metal or metalloid to those atoms.", "Electrons between the atoms, as in an electride, count as an atom's unless the density has a maximum there."], "caution": "The crystal's structure or ground state is in some doubt; see the notes after the results.", "structure": {"cell": {"a": 15.553, "b": 22.049, "c": 13.312, "beta": 124.26}, "sites": [["Ba", "2a", 0, 0, 0], ["Ba", "2a", 0.043, 0, 0.554], ["Ba", "2a", 0.2297, 0, 0.9194], ["Ba", "2a", 0.7229, 0, 0.455], ["Ba", "4b", 0.0057, 0.4078, 0.1026], ["Ba", "4b", 0.102, 0.3138, 0.9256], ["Ba", "4b", 0.1202, 0.2925, 0.4221], ["Ba", "4b", 0.1345, 0.0931, 0.3619], ["Ba", "4b", 0.1934, 0.4081, 0.7363], ["Ba", "4b", 0.2595, 0.155, 0.1492], ["Ba", "4b", 0.3439, 0.3426, 0.324], ["Ba", "4b", 0.4124, 0.1825, 0.5534], ["Ba", "4b", 0.4293, 0.2935, 0.0447], ["Ba", "4b", 0.465, 0.3623, 0.7366], ["Sr", "2a", 0.4114, 0, 0.7319], ["Sr", "2a", 0.4158, 0, 0.3777], ["Sr", "2a", 0.7776, 0, 0.0995], ["Sr", "4b", 0.2342, 0.1789, 0.7359]], "relaxed_in": "r²SCAN", "starting_structure": "a calculated one from the Alexandria database"}, "values": {"mean_charges_e": {"Ba": -0.07, "Sr": 0.36}, "charges_of_unlike_sites_e": {"Ba1": 0.25, "Ba2": -0.28, "Ba3": -0.47, "Ba4": 0.2, "Ba5": -0.42, "Ba6": -0.35, "Ba7": 0.23, "Ba8": -0.36, "Ba9": -0.36, "Ba10": 0.25, "Ba11": 0.22, "Ba12": -0.38, "Ba13": 0.22, "Ba14": 0.2, "Sr1": 0.63, "Sr2": 0.29, "Sr3": 0.31, "Sr4": 0.28}, "mean_basin_volumes_Å3": {"Ba": 67.1, "Sr": 55.2}}, "ground_state": {"method": "r²SCAN", "program": "our DFT code", "energy_above_hull_meV_per_atom": 59, "magnetic_order": "ferrimagnetic", "kind_of_order_is_decided_in_this_method": false}, "notes_on_the_results": {"notes": ["The remaining notes are on the crystal's structure and ground state.", "The crystal's relaxation began in space group I-43m with 29 atoms in the primitive cell, and didn't keep that symmetry.", "The magnetic order is undecided, since the lowest states are too close to rank with confidence. DFT often gives a metal weak moments that the real one lacks, so this one's may not be real."]}, "run_times": {"this_property": ["Our DFT code, r²SCAN single point with Bader charges, with its SCF unconverged (29 atoms, 60 k-points, spin-polarised): 19 min on 16 vCPUs (AMD EPYC).", "Our DFT code, r²SCAN single point with Bader charges (29 atoms, 60 k-points, spin-polarised): 62 min on 32 vCPUs (Intel Xeon).", "Together these used 38 vCPU-hours."]}}